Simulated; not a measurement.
{"formula": "Bi2Zr2O7", "space_group": "Fd-3m", "property": "relaxed structure and formation energy", "method": {"name": "r²SCAN", "program": "dft", "known_error": "On oxides and halides in our tests, it missed measured formation enthalpies by 0.07 eV per atom and volumes by 1% on average. Its competing phases and elements may have used one too. Put on one zero, their energies agreed within 0.13 meV per atom in nine of ten, but about one magnetic run in fifty ended in another state."}, "notes": ["A learned potential took the relaxation's first steps, and DFT finished it. No distortion of lower symmetry was looked for, except any that an order of spins or orbitals brings, so the crystal may be unstable against one.", "The values with spin–orbit coupling rest on a further run, with no atom moved. All the others leave it out. In our tests on four compounds of Pb, formation energies lay 0.12 eV per atom below measured enthalpies on average without the coupling, and 0.03 below with it.", "The hull is built from a list of measured and predicted phases of these elements, in the same method. Most of those were relaxed by a learned potential and then loosely by DFT, which in a few left the potential's cell as it was.", "In our tests the cohesive energies of 22 transition metals missed by 0.4 eV per atom on average, and a compound carries its elements' errors in proportion.", "Without spin–orbit coupling, which lowers free atoms of Tl, Pb, Bi and Po, the cohesive energy is too high.", "A label such as O1 counts that element's sites, in the structure's order.", "The formation energy is relative to rhombohedral Bi, ω-Zr (lower in r²SCAN than its usual form) and O₂ molecules.", "The relaxed crystal is itself among the listed phases, one from the Materials Project.", "With spin–orbit coupling a gap in r²SCAN is usually too narrow, so it needn't be nearer the real one than the gap without."], "structure": {"origin_choice": 2, "cell": {"a": 10.724}, "sites": [["Bi", "16c", 0, 0, 0], ["Zr", "16d", 0.5, 0.5, 0.5], ["O", "8a", 0.125, 0.125, 0.125], ["O", "48f", 0.4166, 0.125, 0.125]], "relaxed_in": "r²SCAN", "before_relaxation": {"source": "a calculated one from the Materials Project", "space_group": "Fd-3m", "origin_choice": 2, "cell": {"a": 10.826}, "sites": [["Bi", "16c", 0, 0, 0], ["Zr", "16d", 0.5, 0.5, 0.5], ["O", "8a", 0.125, 0.125, 0.125], ["O", "48f", 0.4156, 0.125, 0.125]]}}, "values": {"formation_energy_eV_per_atom": -2.55, "energy_above_hull_meV_per_atom": 75, "cohesive_energy_eV_per_atom": 5.81, "band_gap_eV": 3.31, "gap_is_direct": true, "least_direct_gap_eV": 3.31, "density_g_per_cm3": 7.67, "volume_Å3_per_atom": 14.01, "magnetic_order": "none", "formation_energy_with_spin_orbit_eV_per_atom": -2.453, "band_gap_with_spin_orbit_eV": 2.76, "least_direct_gap_with_spin_orbit_eV": 2.79, "dimensions_of_bonding": 3, "is_polar": false, "nearest_neighbours_Å": {"Zr–O": 2.1, "Bi–O": 2.32}, "neighbours": {"Bi": "8 O (2 at 2.32 and 6 at 2.61 Å, the nearest two 180° apart)", "Zr": "6 O at 2.10 Å [ZrO₆ octahedron, angles 82 to 98°]", "O1": "4 Bi at 2.32 Å", "O2": "2 Zr at 2.10 Å (129° apart) and 2 Bi at 2.61 Å"}, "shortest_distances_of_other_pairs_Å": {"Bi–Bi": 3.79, "Bi–Zr": 3.79, "Zr–Zr": 3.79}, "lowest_mixture_of_other_formulas": [{"formula": "ZrO2", "space_group": "P2_1/c", "share_of_atoms": 0.545, "formation_energy_eV_per_atom": -3.742, "structure_is_from": "the Materials Project"}, {"formula": "Bi2O3", "space_group": "P2_1/c", "share_of_atoms": 0.455, "formation_energy_eV_per_atom": -1.284, "structure_is_from": "the Materials Project"}], "energy_above_that_mixture_meV_per_atom": 75}, "measured": ["Measured on Bi2Zr2O7 (defect fluorite, Fm-3m): band gap 2.27 eV (powder, UV-Vis-NIR diffuse reflectance)."], "notes_on_the_results": {"notes": ["Through its 8 O, Bi shares edges with 6 Bi and 6 Zr. Through its 6 O, Zr shares edges with 6 Bi, and corners with 6 Zr (Zr–O–Zr 129°).", "Another structure of this formula, one built by analogy with a form of Bi₂Hf₂O₇, in space group C2, lies 42 meV per atom below the crystal. That structure has a formation energy of −2.592 eV per atom and 14.7 Å³ per atom, and is listed with 22 atoms in its primitive cell. On its own mesh of k-points, that structure's gap is 3.3 eV in r²SCAN.", "No moments survive from a start with parallel spins.", "The band gap is direct, at X.", "Without spin–orbit coupling, a wide gap in r²SCAN of an oxide of Bi is typically within about 10% of the measured edge of absorption."]}, "run_times": {"relaxation_and_ground_state": ["The learned potential PET-MAD, first guess at the structure, which DFT may not use (22 atoms): 14 s on 4 vCPUs (AMD EPYC).", "r²SCAN single point, 3 runs (22 atoms): from 5 s (3×3×3 k-mesh, spin-polarised) to 7 s (3×3×3 k-mesh) on 4 vCPUs, summing to 17 s.", "r²SCAN relaxation (22 atoms, 3×3×3 k-mesh, 5 steps): 6 s on 4 vCPUs (AMD EPYC 9R45).", "r²SCAN single point with band energies, 3 runs (22 atoms, 3×3×3 k-mesh): from 7 s (bands at 7 k-points) to 8 s (bands at 22 k-points) on 4 vCPUs (Intel Xeon), summing to 22 s.", "r²SCAN+SOC single point with band energies, 2 runs (22 atoms, 3×3×3 k-mesh): 7 s (with a search for the band edges over many further k-points) and 8 s (bands at 6 k-points) on 16 vCPUs (AMD EPYC).", "Together these used 7.9 vCPU-minutes."]}}